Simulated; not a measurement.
{"material": "amorphous In₇₅Zn₁₃Ge₁₂ oxide", "nominal_atomic_percent": {"Ge": 4.81, "In": 30.06, "O": 59.92, "Zn": 5.21}, "how_its_cells_were_made": "The learned potential PET-MAD-S 1.6 cooled 6 melts of about 100 atoms (starting temperature 3100 to 3400 K) at 67 to 210 K/ps, with its pressure corrected to DFT's, to 45% of their starting temperature, and then to 300 K in a few ps. VASP, in r²SCAN+rVV10 without spin, then relaxed each glass's atoms and volume at 0 K. Springs kept the hot anions from pairing. So fast a quench leaves more disorder than a real glass has, and the composition may really crystallise or unmix.", "cell": "Number 4 of 6. One cell's values scatter about the glass's.", "atoms_in_the_cell": {"Ge": 4, "In": 30, "O": 59, "Zn": 6}, "structure": {"method": "A learned potential's quench, last relaxed in r²SCAN+rVV10 by our DFT code.", "cubic_cell_side_angstrom": 10.895, "positions_angstrom": {"Ge": [[4.1, 6.15, 3.22], [10.49, 0.66, 5.82], [9.81, 4.96, 9.38], [1.36, 2.64, 0.8]], "In": [[4.04, 9.29, 3.54], [9.52, 2.76, 2.88], [8.62, 10.45, 10.65], [6.25, 2.48, 8.66], [4.15, 3.17, 2.94], [7.59, 5.67, 0.4], [5.69, 8.4, 0.79], [3.69, 0.18, 0.58], [8.76, 8.55, 2.47], [7.34, 5.2, 3.43], [7.14, 2.58, 0.67], [4.93, 5.56, 9.37], [1.54, 0.81, 3.46], [8.68, 4.54, 6.29], [1.85, 9.31, 5.77], [9.16, 1.77, 8.31], [1.4, 6.16, 7.48], [10.21, 9.03, 8.04], [4.85, 7.92, 6.45], [9.89, 7.13, 5.28], [7.45, 7.5, 8.25], [4.77, 10.5, 8.47], [1.96, 5.72, 10.63], [4.15, 1.37, 5.78], [1.02, 3.74, 5.14], [3.32, 2.81, 9.21], [6.78, 0.27, 2.75], [4.49, 4.74, 6.22], [7.28, 9.93, 5.74], [1.2, 0.78, 8.58]], "O": [[6.52, 4.1, 10.21], [0.3, 10.37, 4.61], [1.18, 7.03, 1.15], [0.29, 1.52, 1.67], [8.73, 8.37, 6.62], [10.74, 4.36, 3.5], [5.37, 4.96, 2.73], [4.52, 6.36, 4.93], [9.37, 3.33, 9.71], [8.71, 5.69, 8.16], [10.11, 9.36, 0.97], [4.67, 1.32, 9.93], [2.46, 8.06, 4.17], [7.56, 1.25, 9.81], [3.12, 10.75, 4.79], [8.84, 0.42, 6.44], [10.71, 1.94, 4.52], [6.15, 0.66, 4.73], [8.15, 4.14, 1.75], [4.74, 3.82, 8.07], [3.35, 9.11, 7.39], [0.73, 8.02, 9.23], [7.71, 2.94, 7.19], [5.11, 3.16, 5.06], [10.14, 0.17, 9.33], [2.76, 5.05, 3.01], [10.4, 7.53, 3.32], [0.63, 5.08, 9.05], [8.16, 9.92, 3.83], [3.58, 4.43, 10.56], [5.62, 8.87, 4.83], [4.98, 10.2, 1.97], [6.3, 6.95, 10.2], [2.02, 10.52, 10.18], [2.59, 2.45, 4.32], [0.56, 10.4, 7.06], [4.29, 7.53, 2.15], [8.41, 1.3, 1.77], [2.08, 10.13, 2.12], [6.25, 9.15, 7.59], [5.69, 1.01, 7.25], [9.55, 6.04, 10.75], [0.88, 4.28, 0.9], [8.01, 6.15, 5.12], [5.7, 6.28, 7.46], [7.4, 6.95, 2.07], [4.4, 9.31, 10.22], [3.0, 1.35, 7.65], [7.34, 9.61, 1.12], [10.65, 5.2, 6.15], [1.43, 2.37, 9.96], [0.02, 2.01, 7.08], [0.59, 7.77, 6.5], [5.66, 2.03, 2.04], [8.13, 3.44, 4.46], [2.9, 2.05, 1.48], [8.72, 8.63, 9.49], [2.43, 4.67, 6.44], [3.05, 6.63, 8.97]], "Zn": [[0.69, 10.53, 0.7], [10.54, 7.75, 10.81], [0.75, 5.59, 2.43], [2.62, 8.63, 9.34], [6.96, 2.22, 5.42], [1.23, 8.35, 2.68]]}}, "density": {"method": "The volume that VASP's r²SCAN+rVV10 gave after the learned potential's quench.", "known_error": "It was 4% from the measured density (root mean square) in 45 oxide glasses and dense films.", "g_per_cm3": 6.51}, "thermal_conductivity": {"method": "Calculated by the harmonic theory of Allen and Feldman, in r²SCAN+rVV10 without spin, by our plane-wave PAW DFT code. That relaxed the cell's atoms again at its volume, to 0.003 eV/Å, and found its force constants by perturbation theory, at 500 eV and Γ. They were interpolated to 4×4×4 wavevectors, with the long-ranged forces of the Born charges. A mode's diffusivity sums its couplings to the others by the heat flux, and we gave that sum's delta function a Gaussian's standard deviation of 1 meV, which is four spacings of the lower half of the modes. The modes have Bose–Einstein statistics, and the structure is frozen at every temperature. Anharmonicity, the long free paths of sound waves, any electrons' heat and a film's interfaces are left out.", "known_error": "It usually reads low, and it failed its check on films. For about 55 bulk oxide glasses at room temperature, it gave a median 0.8 of the measured value, and 0.65 to 1.1 for eight in ten. About a quarter of those were measured as diffusivities, which we multiplied by our own heat capacities. For 19 oxide and nitride films the median was 0.8 too, but that range was 0.5 to 1.6, and it predicted the changes between one laboratory's films no better than assuming none. In–Zn and In–Ga–Zn oxides read 0.45 to 0.75, and no oxide of Hf or Zr could be checked. Other temperatures are nearly unchecked, and the cold values can be much lower still, as Si₃N₄'s was at 100 K.", "at_300_k_w_per_m_k": 0.771, "along_x_y_and_z_at_300_k_w_per_m_k": [0.751, 0.805, 0.755], "by_temperature_w_per_m_k": {"100 K": 0.438, "150 K": 0.574, "200 K": 0.666, "250 K": 0.728, "300 K": 0.771, "400 K": 0.821, "500 K": 0.847, "600 K": 0.863}}, "dielectric_response": {"method": "Perturbation theory in r²SCAN+rVV10 by our DFT code, on a shifted 2×2×2 mesh, with the ions' part from the harmonic modes at Γ. One soft mode can dominate that part in a cell.", "known_error": "These weren't themselves checked against measurements. In 356 oxide cells both constants were a median 2% above those of a method in VASP, whose static constant erred by about 25% against measured oxides. That one was 1.6 to 1.8 times too high for five of nine films with much La or Zr, and only 0.4 to 0.6 of the four highest measured constants, those of Nb₂O₅, SrTa₂O₆, LaLuO₃ and a bismuth borate.", "electronic_dielectric_constant": 4.32, "static_dielectric_constant": 14.2, "mean_born_charges_e": {"Ge": 3.36, "In": 3.24, "O": -2.1, "Zn": 2.21}}, "notes_on_the_results": {"remarks": ["2 of the 6 melts showed Bragg peaks at first, and ended amorphous only when cooled again, faster."]}, "run_times": ["r²SCAN+rVV10 relaxation, perturbation theory with a field and Allen–Feldman sums in our DFT code (99 atoms): 654 s on 16 vCPUs (AMD EPYC)."]}